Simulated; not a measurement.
{"material": "amorphous Hf₀.₇Y₀.₃O₁.₁₃N₀.₄₈ on monolayer WSe₂", "family": "amorphous insulators on monolayer channels", "design": {"channel": "WSe2", "host": "Hf", "guest": "Y", "share": 0.3, "nitrogen": 0.3}, "what": "one periodic stack of amorphous Hf₀.₇Y₀.₃O₁.₁₃N₀.₄₈ and monolayer WSe₂, with two interfaces", "formula": "Hf33W12Y14H8N24O55Se24", "method": "A stack is periodic, with one perfect trigonal prismatic sheet of 12 formula units between the two faces of a film of the insulator. The film was melted and quenched alone by the learned potential PET-MAD, with every mass set to 25 u, and four hydrogens on each face, which extra anions balance (two H₂O in an oxide). Restraints kept it within 21 Å, the anions apart, and each hydrogen on an anion near its face. That potential, with D3's dispersion, laid the sheet on the film and set the stack's height. Then r²SCAN+rVV10 relaxed its atoms for up to about eight steps at Γ, and r²SCAN at one other k-point lined up the sheet and the film's middle by the potentials at their atoms. The insulator's edges are medians over 6 cells of the glass alone, which PET-MAD quenched and r²SCAN relaxed. They are from PBE0 with 1/ε∞ of exact exchange, in one snapshot of PET-MAD's zero-point and 300 K vibrations. The sheet is cut from the 2H crystal, as r²SCAN+rVV10 relaxes that. Its edges are the free sheet's in HSE06, each moved as spin–orbit coupling moves r²SCAN's. The code is our DFT code, but for the crystal, the spin–orbit shifts and the glass's ε∞, which are VASP's.", "check_against_measurements": {"summary": "This method failed its check, against 20 barriers for holes by photoemission on MoS₂ and WS₂ of one or more layers. A change of insulator was 1.31 eV off (root mean square), where 0.5 was allowed and predicting no change gives 1.28. The values were 1.0 eV off, and the worst, one each of TiO₂ and ZnO, 2.5 eV. Three changes of channel on silica were 0.95 eV off, against 0.57. Six conduction edges by internal photoemission were from 0.4 eV too low to 1.4 eV too high. These figures are from before hydrogen was tethered to the anions in the melt. The channel's gap, which the barrier for electrons subtracts, is unchecked, as are the density, the permittivity and the bonds.", "properties": {}}, "caveats": ["The barriers rest on the dipoles of the film's faces, which the potential and the assumed amount of hydrogen set, and the standard errors leave that out. The potential feels no long-range field, and nothing keeps a film unpolarised. So a stack's barriers are for the film's middle, between faces whose own can differ by 2 eV. An insulator that is grown on a sheet may meet it quite differently, and its screening of the sheet's gap isn't included.", "A stack has a gap if r²SCAN gives it over 0.3 eV at its one k-point. The others are averaged in, and the mean is unsound if they are the majority.", "By our own rule, a cell is partly crystallised if its cations' strongest Bragg peak is over half a perfect crystal's. Glassy ones have 0.15 to 0.4 of it, and some lie between.", "The hybrid's gaps of these glasses can miss those of real films by about 2 eV either way. Silica's is 9.9 eV against a measured 8.9 (Afanas'ev and Stesmans, 2000).", "The quick quench leaves defects in some films, such as molecules of water, or silicon with under four anions."], "this_stack": {"electron_barrier_ev": 1.144, "hole_barrier_ev": 1.319, "r2scan_gap_at_one_k_point_ev": 2.184}, "mean_of_all_stacks": {"electron_barrier_ev": 1.476, "hole_barrier_ev": 0.987, "percent_with_a_gap": 100.0}, "partly_crystallised": false, "strongest_bragg_peak_of_the_cations": 0.418, "closest_pair_across_without_hydrogen": {"atoms": "Se–Hf", "angstrom": 2.89}, "hydrogens_on_no_anion": 0, "oxygens_with_two_or_more_hydrogens": 0, "quench_ps": 14.1, "structure_from_learned_potential": {"lattice_angstrom": [[11.424, 0.0, 0.0], [-5.712, 9.894, 0.0], [0.0, 0.0, 25.372]], "sites_fractional": [["W", 0.1852, 0.6853, 0.0638], ["Se", 0.8518, 0.3514, 0.9988], ["Se", 0.8516, 0.3519, 0.1294], ["W", 0.352, 0.0177, 0.0636], ["Se", 0.0189, 0.6843, 0.9974], ["Se", 0.0181, 0.6841, 0.1293], ["W", 0.1887, 0.1852, 0.0632], ["Se", 0.8525, 0.8512, 0.9999], ["Se", 0.8505, 0.8491, 0.1283], ["W", 0.3534, 0.5179, 0.0638], ["Se", 0.0185, 0.1845, 0.9988], ["Se", 0.0204, 0.1867, 0.1267], ["W", 0.5185, 0.8511, 0.0639], ["Se", 0.1868, 0.5184, 0.9991], ["Se", 0.1866, 0.5193, 0.1292], ["W", 0.5189, 0.3505, 0.0629], ["Se", 0.1856, 0.0172, 0.9976], ["Se", 0.1853, 0.0178, 0.1293], ["W", 0.6834, 0.6825, 0.0634], ["Se", 0.3529, 0.3517, 0.9974], ["Se", 0.3541, 0.3513, 0.1289], ["W", 0.8498, 0.0171, 0.0642], ["Se", 0.5185, 0.6848, 0.9979], ["Se", 0.5185, 0.6842, 0.1295], ["W", 0.6847, 0.1838, 0.064], ["Se", 0.3521, 0.8509, 0.9982], ["Se", 0.352, 0.8512, 0.1295], ["W", 0.8519, 0.5183, 0.0634], ["Se", 0.5189, 0.1833, 0.9977], ["Se", 0.5182, 0.1844, 0.1292], ["W", 0.0199, 0.8506, 0.0636], ["Se", 0.6856, 0.5179, 0.997], ["Se", 0.6842, 0.5167, 0.1286], ["W", 0.0189, 0.354, 0.0638], ["Se", 0.6853, 0.0175, 0.9981], ["Se", 0.6843, 0.0172, 0.1298], ["O", 0.8113, 0.2701, 0.8757], ["Hf", 0.8119, 0.891, 0.2842], ["Hf", 0.5741, 0.9012, 0.5002], ["Y", 0.6332, 0.2796, 0.3926], ["O", 0.2191, 0.3786, 0.2384], ["Hf", 0.8676, 0.1444, 0.4115], ["N", 0.9046, 0.2698, 0.5838], ["N", 0.0563, 0.7858, 0.6765], ["O", 0.3327, 0.5418, 0.3371], ["O", 0.9471, 0.0037, 0.4401], ["Hf", 0.4282, 0.5999, 0.5238], ["O", 0.1643, 0.6434, 0.7492], ["O", 0.82, 0.9967, 0.3501], ["Y", 0.5847, 0.4368, 0.6308], ["N", 0.9045, 0.4071, 0.7844], ["O", 0.3369, 0.2865, 0.3743], ["O", 0.0986, 0.8294, 0.5712], ["N", 0.3307, 0.9092, 0.6493], ["Y", 0.6717, 0.2239, 0.8062], ["O", 0.6093, 0.4435, 0.4341], ["O", 0.6506, 0.9482, 0.5741], ["N", 0.5492, 0.208, 0.6105], ["Y", 0.1254, 0.1094, 0.3853], ["O", 0.9173, 0.5139, 0.4857], ["Hf", 0.0156, 0.664, 0.434], ["O", 0.942, 0.2691, 0.4769], ["Hf", 0.3257, 0.9702, 0.4079], ["N", 0.364, 0.4998, 0.4496], ["N", 0.1346, 0.1523, 0.2971], ["Hf", 0.4134, 0.3479, 0.4468], ["O", 0.7536, 0.8243, 0.7628], ["Hf", 0.478, 0.1304, 0.6865], ["Hf", 0.9308, 0.6418, 0.6152], ["N", 0.6343, 0.7521, 0.5053], ["O", 0.1711, 0.9508, 0.3733], ["O", 0.7879, 0.4494, 0.5787], ["Hf", 0.8786, 0.0067, 0.8199], ["O", 0.9581, 0.5979, 0.3609], ["O", 0.6751, 0.9952, 0.4356], ["O", 0.984, 0.1697, 0.8623], ["O", 0.2094, 0.8929, 0.8358], ["Y", 0.1674, 0.1989, 0.7214], ["N", 0.8096, 0.8528, 0.8707], ["O", 0.5049, 0.1687, 0.86], ["O", 0.3862, 0.7091, 0.5916], ["N", 0.4356, 0.4409, 0.6914], ["Hf", 0.4978, 0.8991, 0.6274], ["O", 0.0692, 0.2782, 0.3873], ["O", 0.6499, 0.2403, 0.4946], ["Hf", 0.181, 0.97, 0.6334], ["O", 0.0124, 0.0083, 0.7656], ["O", 0.2111, 0.5191, 0.6705], ["Hf", 0.0399, 0.206, 0.2388], ["N", 0.4549, 0.3712, 0.537], ["Hf", 0.148, 0.3846, 0.4597], ["O", 0.8916, 0.7587, 0.253], ["O", 0.5064, 0.5532, 0.8023], ["Hf", 0.4702, 0.1642, 0.538], ["N", 0.389, 0.7368, 0.4845], ["O", 0.5467, 0.6149, 0.6022], ["O", 0.4678, 0.0666, 0.7633], ["O", 0.1837, 0.8234, 0.4647], ["O", 0.7802, 0.6153, 0.6738], ["Y", 0.2507, 0.7733, 0.5408], ["N", 0.6312, 0.3272, 0.7094], ["Hf", 0.7266, 0.8041, 0.5821], ["N", 0.4865, 0.7806, 0.6933], ["Y", 0.9897, 0.4133, 0.3364], ["Hf", 0.3481, 0.6559, 0.4076], ["Hf", 0.4888, 0.4018, 0.7637], ["N", 0.9372, 0.4884, 0.6756], ["O", 0.6305, 0.0592, 0.6777], ["N", 0.7832, 0.9088, 0.6617], ["Hf", 0.8338, 0.6016, 0.3083], ["Hf", 0.8108, 0.5036, 0.7345], ["Hf", 0.5489, 0.6527, 0.3163], ["O", 0.1147, 0.3418, 0.7781], ["O", 0.5495, 0.7502, 0.3848], ["O", 0.2605, 0.0964, 0.5641], ["Hf", 0.2531, 0.2703, 0.5536], ["O", 0.6716, 0.4155, 0.3198], ["Hf", 0.094, 0.4173, 0.604], ["Hf", 0.3488, 0.0763, 0.8173], ["O", 0.3061, 0.1306, 0.6843], ["Y", 0.7623, 0.8129, 0.4172], ["O", 0.9428, 0.2729, 0.2748], ["O", 0.4943, 0.4688, 0.2823], ["Hf", 0.0021, 0.3437, 0.8403], ["O", 0.7429, 0.0557, 0.7857], ["O", 0.1386, 0.5407, 0.4196], ["N", 0.1288, 0.5455, 0.8707], ["N", 0.6141, 0.8263, 0.2781], ["O", 0.3224, 0.2273, 0.7863], ["N", 0.2117, 0.4421, 0.5401], ["Y", 0.0805, 0.6938, 0.8145], ["Y", 0.7365, 0.5562, 0.5038], ["Hf", 0.9167, 0.8524, 0.7095], ["N", 0.8067, 0.2583, 0.376], ["O", 0.4954, 0.082, 0.3636], ["Hf", 0.9354, 0.0944, 0.6268], ["Y", 0.7715, 0.2793, 0.6462], ["Hf", 0.0383, 0.4244, 0.7267], ["O", 0.9027, 0.0125, 0.2253], ["N", 0.7461, 0.7098, 0.3362], ["O", 0.3945, 0.1461, 0.4544], ["Hf", 0.3051, 0.3683, 0.3039], ["O", 0.1466, 0.2656, 0.6201], ["O", 0.3596, 0.824, 0.3765], ["Hf", 0.8365, 0.3325, 0.521], ["Hf", 0.416, 0.5961, 0.6617], ["N", 0.8325, 0.7126, 0.5675], ["Hf", 0.6707, 0.9212, 0.7222], ["N", 0.0462, 0.0217, 0.663], ["O", 0.9315, 0.5161, 0.2661], ["O", 0.4445, 0.9715, 0.5359], ["N", 0.8871, 0.7259, 0.4534], ["O", 0.9562, 0.2429, 0.686], ["Y", 0.0014, 0.8972, 0.5115], ["O", 0.1066, 0.6148, 0.5991], ["Y", 0.5846, 0.9499, 0.3476], ["Hf", 0.1877, 0.7125, 0.6756], ["O", 0.9083, 0.989, 0.5602], ["O", 0.9025, 0.6917, 0.7749], ["Y", 0.7144, 0.666, 0.8227], ["O", 0.6739, 0.4522, 0.7995], ["O", 0.1975, 0.2304, 0.4768], ["H", 0.1646, 0.0884, 0.2818], ["H", 0.946, 0.7761, 0.2218], ["H", 0.9077, 0.4608, 0.235], ["H", 0.5911, 0.4199, 0.3061], ["H", 0.8328, 0.8696, 0.9095], ["H", 0.7854, 0.2072, 0.9046], ["H", 0.1257, 0.5589, 0.9105], ["H", 0.2284, 0.578, 0.863]]}, "structure_after_r2scan": {"lattice_angstrom": [[11.424, 0.0, 0.0], [-5.712, 9.894, 0.0], [0.0, 0.0, 25.372]], "sites_fractional": [["W", 0.2534, 0.713, 0.0614], ["Se", 0.9207, 0.3809, 0.996], ["Se", 0.9182, 0.3797, 0.1272], ["W", 0.4197, 0.0466, 0.0609], ["Se", 0.0864, 0.7133, 0.9955], ["Se", 0.0862, 0.714, 0.127], ["W", 0.2545, 0.2135, 0.0615], ["Se", 0.9205, 0.8797, 0.9953], ["Se", 0.9196, 0.8795, 0.1262], ["W", 0.4194, 0.5457, 0.0619], ["Se", 0.0866, 0.214, 0.9959], ["Se", 0.0833, 0.2107, 0.1252], ["W", 0.5855, 0.8796, 0.0608], ["Se", 0.2541, 0.5463, 0.996], ["Se", 0.2538, 0.5475, 0.128], ["W", 0.5857, 0.3796, 0.0612], ["Se", 0.2539, 0.0478, 0.9949], ["Se", 0.2533, 0.0462, 0.1272], ["W", 0.753, 0.7128, 0.0608], ["Se", 0.4192, 0.3797, 0.9954], ["Se", 0.42, 0.3797, 0.1279], ["W", 0.9167, 0.0445, 0.0605], ["Se", 0.5851, 0.7118, 0.9954], ["Se", 0.587, 0.7137, 0.1271], ["W", 0.7522, 0.2127, 0.0608], ["Se", 0.4187, 0.8795, 0.995], ["Se", 0.42, 0.88, 0.127], ["W", 0.9192, 0.547, 0.0614], ["Se", 0.5858, 0.2133, 0.9949], ["Se", 0.5862, 0.213, 0.127], ["W", 0.0872, 0.8808, 0.0608], ["Se", 0.7526, 0.5461, 0.995], ["Se", 0.7521, 0.5465, 0.1272], ["W", 0.087, 0.382, 0.0618], ["Se", 0.7515, 0.0458, 0.9945], ["Se", 0.7511, 0.0457, 0.1265], ["O", 0.7873, 0.2616, 0.8783], ["Hf", 0.7985, 0.8896, 0.2833], ["Hf", 0.5578, 0.8933, 0.5006], ["Y", 0.6168, 0.2737, 0.3899], ["O", 0.2269, 0.3505, 0.2317], ["Hf", 0.8498, 0.1379, 0.411], ["N", 0.8851, 0.2623, 0.5844], ["N", 0.0376, 0.7773, 0.6774], ["O", 0.3126, 0.5309, 0.3352], ["O", 0.9284, 0.996, 0.44], ["Hf", 0.4091, 0.5915, 0.5239], ["O", 0.1426, 0.6353, 0.7502], ["O", 0.7983, 0.9907, 0.3496], ["Y", 0.5631, 0.4261, 0.6317], ["N", 0.8837, 0.4006, 0.7865], ["O", 0.3244, 0.2777, 0.3746], ["O", 0.0793, 0.8181, 0.5721], ["N", 0.3121, 0.9044, 0.6514], ["Y", 0.6493, 0.2204, 0.8093], ["O", 0.5921, 0.4312, 0.4356], ["O", 0.6353, 0.9417, 0.5745], ["N", 0.5277, 0.1958, 0.6116], ["Y", 0.1107, 0.102, 0.3881], ["O", 0.9017, 0.5074, 0.4867], ["Hf", 0.9969, 0.6578, 0.4348], ["O", 0.9219, 0.26, 0.4773], ["Hf", 0.309, 0.9616, 0.4079], ["N", 0.3455, 0.4899, 0.4502], ["N", 0.1108, 0.1408, 0.3002], ["Hf", 0.3963, 0.3382, 0.448], ["O", 0.7335, 0.8172, 0.7638], ["Hf", 0.454, 0.1195, 0.6879], ["Hf", 0.9112, 0.6325, 0.6166], ["N", 0.6176, 0.7461, 0.506], ["O", 0.157, 0.9446, 0.3724], ["O", 0.7675, 0.4404, 0.5792], ["Hf", 0.8562, 0.998, 0.8208], ["O", 0.9454, 0.5965, 0.3612], ["O", 0.6565, 0.9867, 0.4356], ["O", 0.9544, 0.1577, 0.8651], ["O", 0.1876, 0.8839, 0.8356], ["Y", 0.1466, 0.1922, 0.7206], ["N", 0.7853, 0.8418, 0.8718], ["O", 0.4793, 0.1622, 0.8625], ["O", 0.3673, 0.7016, 0.5924], ["N", 0.4135, 0.4321, 0.6914], ["Hf", 0.4786, 0.896, 0.626], ["O", 0.0517, 0.2692, 0.3889], ["O", 0.6291, 0.2247, 0.4969], ["Hf", 0.1598, 0.9602, 0.6341], ["O", 0.9924, 0.002, 0.7672], ["O", 0.1908, 0.5121, 0.6725], ["Hf", 0.0348, 0.201, 0.2374], ["N", 0.4352, 0.3571, 0.538], ["Hf", 0.128, 0.375, 0.4607], ["O", 0.8898, 0.7673, 0.2549], ["O", 0.4863, 0.5442, 0.8014], ["Hf", 0.4491, 0.1518, 0.5394], ["N", 0.3719, 0.7286, 0.4842], ["O", 0.527, 0.6047, 0.6021], ["O", 0.4483, 0.0636, 0.7656], ["O", 0.165, 0.8164, 0.4649], ["O", 0.7599, 0.6074, 0.6745], ["Y", 0.2288, 0.7594, 0.5408], ["N", 0.6074, 0.3219, 0.7095], ["Hf", 0.7064, 0.7929, 0.5838], ["N", 0.4665, 0.7732, 0.6926], ["Y", 0.9812, 0.4144, 0.3386], ["Hf", 0.3307, 0.645, 0.4071], ["Hf", 0.4684, 0.3919, 0.7633], ["N", 0.9132, 0.4758, 0.6771], ["O", 0.6098, 0.05, 0.6785], ["N", 0.7637, 0.8997, 0.6627], ["Hf", 0.826, 0.6014, 0.3069], ["Hf", 0.7896, 0.4946, 0.7351], ["Hf", 0.5353, 0.6473, 0.3155], ["O", 0.0904, 0.3318, 0.7804], ["O", 0.5318, 0.7393, 0.3839], ["O", 0.2352, 0.0835, 0.5635], ["Hf", 0.2327, 0.2592, 0.5542], ["O", 0.6647, 0.4141, 0.3186], ["Hf", 0.0744, 0.4068, 0.6059], ["Hf", 0.3256, 0.0692, 0.8188], ["O", 0.2863, 0.1253, 0.6834], ["Y", 0.7454, 0.8057, 0.417], ["O", 0.963, 0.2956, 0.2723], ["O", 0.4827, 0.4599, 0.2851], ["Hf", 0.9783, 0.3339, 0.8419], ["O", 0.7206, 0.0472, 0.7867], ["O", 0.1212, 0.5314, 0.4195], ["N", 0.1049, 0.5351, 0.873], ["N", 0.5995, 0.8205, 0.2771], ["O", 0.3012, 0.2193, 0.7861], ["N", 0.193, 0.4338, 0.5413], ["Y", 0.058, 0.6841, 0.8154], ["Y", 0.7184, 0.5478, 0.5054], ["Hf", 0.8971, 0.8449, 0.7109], ["N", 0.793, 0.2553, 0.3751], ["O", 0.4788, 0.0738, 0.3634], ["Hf", 0.913, 0.0835, 0.6275], ["Y", 0.749, 0.2695, 0.6465], ["Hf", 0.0188, 0.4175, 0.7282], ["O", 0.8881, 0.0127, 0.2233], ["N", 0.7319, 0.7059, 0.3345], ["O", 0.3733, 0.1331, 0.4554], ["Hf", 0.2924, 0.3586, 0.3044], ["O", 0.1291, 0.2572, 0.6208], ["O", 0.3447, 0.8159, 0.3778], ["Hf", 0.8169, 0.3239, 0.5215], ["Hf", 0.3954, 0.5887, 0.6614], ["N", 0.8152, 0.7051, 0.5683], ["Hf", 0.6486, 0.9125, 0.7229], ["N", 0.0255, 0.0126, 0.664], ["O", 0.923, 0.516, 0.2663], ["O", 0.4231, 0.9567, 0.5412], ["N", 0.868, 0.718, 0.4538], ["O", 0.942, 0.237, 0.6863], ["Y", 0.9839, 0.8895, 0.5131], ["O", 0.088, 0.6057, 0.6014], ["Y", 0.5666, 0.941, 0.3471], ["Hf", 0.172, 0.7066, 0.6766], ["O", 0.8911, 0.9801, 0.5614], ["O", 0.8813, 0.6833, 0.7753], ["Y", 0.6929, 0.6573, 0.8227], ["O", 0.6531, 0.4413, 0.8011], ["O", 0.1791, 0.222, 0.4769], ["H", 0.141, 0.0773, 0.2845], ["H", 0.9513, 0.7932, 0.2256], ["H", 0.9081, 0.4566, 0.237], ["H", 0.5828, 0.4174, 0.3053], ["H", 0.8064, 0.8657, 0.9104], ["H", 0.7643, 0.1935, 0.905], ["H", 0.0955, 0.5514, 0.9119], ["H", 0.2058, 0.57, 0.8681]]}, "definitions": "The barrier for holes is the channel's valence edge less the insulator's, and that for electrons is the insulator's conduction edge less the channel's. By our own rule, the glass's valence edge passes over one filled level for every 20 anions, which in oxides usually puts it 0.2 to 0.7 eV under the highest, and with nitrogen can put it further. Its conduction edge passes over up to as many empty levels that are spread over fewer than ten atoms.", "run_times": ["r²SCAN and HSE06 on the channel in our DFT code, 2 runs (3 to 12 atoms): 24 to 45 s each on 16 vCPUs (AMD EPYC, Intel Xeon).", "melt, quench and vibrations of the glass with PET-MAD, 6 runs (104 atoms): 1,529 to 2,790 s each on 4 vCPUs (AMD EPYC).", "r²SCAN relaxation of the glass in our DFT code, 6 runs (104 atoms): 143 to 904 s each on 16 vCPUs (AMD EPYC, Intel Xeon).", "levels of the glass in our DFT code, once with HSE06 and twice with dielectric-dependent PBE0, 6 runs (104 atoms): 432 to 828 s each on 16 vCPUs (AMD EPYC, Intel Xeon).", "melt and quench of the film with PET-MAD, 16 runs (134 atoms): 1,832 to 3,941 s each on 4 vCPUs (AMD EPYC).", "relaxation of the sheet on the film with PET-MAD and D3, 16 runs (170 atoms): 437 to 946 s each on 4 vCPUs (AMD EPYC).", "r²SCAN+rVV10 relaxation of the stack in our DFT code, 16 runs (170 atoms): 100 to 447 s each on 16 vCPUs (AMD EPYC, Intel Xeon)."]}